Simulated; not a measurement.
{"formula": "KNaGdNbO5", "space_group": "P4/nmm", "property": "lattice thermal conductivity", "of": {"temperature_K": 600}, "method": {"name": "the phonons' Boltzmann equation with three-phonon, four-phonon and isotope scattering but none by spins, and wave-like tunnelling between branches, on forces from r²SCAN", "program": "The DFT code, phono3py 4.13 and FourPhonon 1.3, with our own scripts for the force constants", "known_error": "In our tests near 300 K, some in PBEsol, crystals that were too anharmonic for this method or had imaginary modes came out at 0.3 to 4 times the measured value."}, "notes": ["The crystal is taken as perfectly ordered, and any mixing of its elements on one kind of site, as in a solid solution, would usually lower the conductivity, and greatly if their masses differ widely.", "The forces are those of the ferromagnetic state that was calculated, at 0 K. Heat that the spins carry is left out, and so is their scattering of phonons. That scattering would lower the lattice's part, above all where the spins are disordered. In our test at 300 K, MnF₂, MnO and MnTe, and NiO and Fe₂O₃ with a U, came out at 0.7 to 1.4 times their measured conductivities, but Cr₂O₃ at 3.4 times.", "An element's sites are numbered in the order in which the structure lists them.", "Wavevectors q are in the reciprocal axes of the conventional cell.", "The remaining notes are on the crystal's structure and ground state.", "In a wide-gap oxide of Ti, V, Nb, Ta, Mo or W, the gap in r²SCAN is typically 0 to 15% below the measured edge of absorption, by our tests.", "r²SCAN can choose the wrong magnetic order, or give one to a crystal that really has none."], "caution": "Some of these results are doubtful; see the notes after them.", "structure": {"origin_choice": 2, "cell": {"a": 5.659, "c": 8.219}, "sites": [["K", "2a", 0.75, 0.25, 0], ["Na", "2c", 0.25, 0.25, 0.2415], ["Gd", "2b", 0.75, 0.25, 0.5], ["Nb", "2c", 0.25, 0.25, 0.74], ["O", "2c", 0.25, 0.25, 0.9643], ["O", "8j", 0.0179, 0.0179, 0.6675]], "relaxed_in": "r²SCAN", "starting_structure": "a calculated one from the Materials Project"}, "values": {"conductivity_W_per_m_K": null}, "ground_state": {"method": "r²SCAN", "program": "dft", "energy_above_hull_meV_per_atom": 0, "magnetic_order": "ferromagnetic", "kind_of_order_is_decided_in_this_method": false}, "notes_on_the_results": {"notes": ["The conductivity isn't settled, since at 600 K the calculated widths of its phonons are on average 12.6% of their frequencies, and we trust this perturbation theory only up to 8%. The fitted force constants give no imaginary phonon.", "The solution itself came to 1.51 W/(m K), as a mean over directions. That and the figures below may be far off, and count as no values. In our tests, crystals that were too anharmonic mostly came out at 0.4 to 0.9 times their measured conductivities, but CuI at 4 times. The force constants were fitted to the forces in 66 randomly displaced supercells, with Born charges found by perturbation theory with PBEsol, on the crystal as relaxed in that.", "By direction, the solution came to 1.67 W/(m K) in the plane of a and b, and 1.20 along c.", "The heat capacity is 2.66 MJ/(m³ K). In displacements as large as classical thermal motion's, the cubic forces are 22% of the harmonic ones. The strongest bonds set that figure, which says little of a loosely held atom. Over all the modes, most of which carry little heat, the phonons' widths are on average 12.6% of their frequencies. Four-phonon collisions make 23% of the scattering of those that carry the heat.", "Half of the heat is carried by phonons below 51 cm⁻¹, and nine tenths below 482, in a spectrum that reaches 838. Half is carried by free paths of over 6.6 nm, in modes that hold 0.61% of the heat capacity. Half is carried by phonons that are faster than 2.5 km/s, and half by those that live longer than 2.3 ps. These medians follow whichever modes still carry the heat, so more scattering can raise them.", "By frequency, in steps of 100 cm⁻¹ from zero, the shares of the heat are 69, 9, 5, 5, 3, 4 and 4%, with 1% above 700. By branch, counted from the lowest at each wavevector, the first 6 carry 19, 20, 21, 2, 5 and 2%, and the other 48 together 32%.", "These are the 8 modes with the largest shares of the heat on this mesh of 405 wavevectors, each with its number of equivalent wavevectors, its frequency, speed and lifetime, and their joint share: branch 3 at q = (1/9, 0, 0), ×4, 41 cm⁻¹, 6.0 km/s, 8.9 ps, 8.7%; branch 2 at q = (1/9, 0, 0), ×4, 17 cm⁻¹, 2.5 km/s, 25 ps, 4.5%; branch 3 at q = (1/9, 0, 1/5), ×8, 52 cm⁻¹, 4.6 km/s, 3.1 ps, 3.8%; branch 1 at q = (1/9, 0, 0), ×4, 17 cm⁻¹, 2.5 km/s, 21 ps, 3.7%; branch 1 at q = (1/9, 0, 1/5), ×8, 26 cm⁻¹, 2.4 km/s, 11 ps, 3.5%; branch 2 at q = (1/9, 0, 1/5), ×8, 32 cm⁻¹, 2.8 km/s, 6.4 ps, 2.7%; branch 3 at q = (1/9, 1/9, 0), ×4, 50 cm⁻¹, 5.2 km/s, 3.9 ps, 2.6%; branch 3 at q = (0, 0, 1/5), ×2, 39 cm⁻¹, 4.5 km/s, 6.1 ps, 2.3%. The modes nearest Γ also stand for the longer waves that the mesh misses, so their shares, and those of the lowest frequencies, depend on the mesh. The four-phonon rates are sampled at random, so the lifetime and share of a mode that is scattered mostly that way can be far off.", "It would be 24% higher without four-phonon scattering, the same with one isotope of each element, and the same by relaxation times. Tunnelling between modes gives 38% of it, or 0.58 W/(m K), which is left out of the shares of the heat above. Our own correction for the longest sound waves, which phono3py's mesh samples poorly, gives 10% of the conductivity. In grains of 100 nm, whose walls scatter every phonon, it is 1.37 W/(m K), or 91% as much. That includes 0.58 W/(m K) of tunnelling, which was calculated again with the walls' scattering added to the modes' widths. Of the heat in those grains, tunnelling aside, half is carried below 60 cm⁻¹ and nine tenths below 543, and the lowest three branches carry 53%. With tunnelling, the conductivity within such a grain is 1.51 W/(m K) along a, 1.51 along b and 1.09 along c. Tunnelling isn't calculated again for the mean values without four-phonon scattering and with one isotope of each element, but is held at 0.58 W/(m K).", "By the fitted force constants, the lowest optical mode at Γ is 66 cm⁻¹, moving the atoms mostly along c, with 88% of its kinetic energy on K and 12% on Gd; and the lowest mode of the waves that double the cell, at M, is 18 cm⁻¹, moving the atoms mostly along c, with 65% of its kinetic energy on K and 20% on O (15% on O2). Under 40 cm⁻¹ the fit can be off by tens of cm⁻¹, and can hide a weak instability. A mode can be low because its atoms are heavy, so these shares needn't show which atom is held most loosely.", "At 600 K its phonons are strongly damped. Heat then also shifts their frequencies, which is left out, and can change the value by a third or more.", "In its harmonic spectrum, by frozen waves, a mode at Γ or on the zone's boundary is too soft, beside the calculation's noise, to be sure of its frequency or that it's real.", "The remaining notes are on the crystal's structure and ground state.", "The magnetic order is undecided, since the lowest states are too close to rank with confidence.", "The gap depends on the order: in r²SCAN and on the same k-points, another state, with opposed spins and no net moment, has a gap that is 0.31 eV wider."]}, "run_times": {"this_property": ["Drawing of randomly displaced supercells: 2 s on 4 vCPUs (AMD EPYC).", "r²SCAN single point, 70 runs (spin-polarised): from 12 s (72 atoms, 4 k-points) to 64 s (90 atoms, 2×2×2 k-mesh) on 16 vCPUs (AMD EPYC), summing to 33 min.", "PBEsol single point, 2 runs (18 atoms, spin-polarised): 12 s (36 k-points) and 21 s (150 k-points) on 4 vCPUs (AMD EPYC).", "PBEsol relaxation (18 atoms, 36 k-points, spin-polarised, 7 steps): 24 s on 4 vCPUs (AMD EPYC).", "PBEsol single point with band energies, 2 runs (18 atoms, 150 k-points, spin-polarised): 13 s (bands at 22 k-points) and 14 s (bands at 44 k-points) on 16 vCPUs (AMD EPYC).", "PBEsol DFPT permittivity and Born charges with their ground state (18 atoms, 36 k-points, further k-points of its own for the field's response, spin-polarised): 29 s on 16 vCPUs (AMD EPYC).", "phono3py and FourPhonon, phonon Boltzmann transport with three-phonon scattering and randomly sampled four-phonon processes, after a fit of force constants to given forces (18 atoms, 405 three-phonon q-points): 5.3 min on 16 vCPUs (AMD EPYC).", "Together these used 10 vCPU-hours."]}}